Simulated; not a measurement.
{"formula": "La6Ni2N", "space_group": "P2_1/c", "property": "magnetic ground state among collinear orders", "method": {"name": "r²SCAN", "program": "dft", "known_error": "On metals with no moment on V to Ni or in an f shell in our tests, it told rightly whether a magnet has a net moment or is an antiferromagnet in 4 of 7, gave moments to 7 of 18 that have no magnetic order, and made weak magnets' moments several times too large. Its competing phases and elements may have used any of our builds. Put on one zero, their energies agreed within 0.13 meV per atom in nine of ten, but about one magnetic run in fifty ended in another state."}, "notes": ["The polarisation is averaged over about 0.1 eV."], "caution": "Some of these results are doubtful; see the notes after them.", "values": {"magnetic_order": "ferromagnetic", "kind_of_order_is_decided_in_this_method": false, "net_moment_μB_per_formula_unit": 0.29, "magnetisation_T": 0.014, "spin_polarisation_at_fermi_level_percent": 2, "list_of_orders": [{"order": "parallel spins", "energy_meV_per_magnetic_atom": -5.1}, {"order": "no moments", "energy_meV_per_magnetic_atom": 0}]}, "structure": {"cell": {"a": 6.724, "b": 7.109, "c": 12.195, "beta": 123.36}, "sites": [["La", "4e", 0.1034, 0.1814, 0.434], ["La", "4e", 0.251, 0.6662, 0.4351], ["La", "4e", 0.363, 0.0508, 0.2362], ["Ni", "4e", 0.2103, 0.1036, 0.7584], ["N", "2a", 0, 0, 0]], "relaxed_in": "r²SCAN", "starting_structure": "a calculated one from the Alexandria database"}, "ground_state": {"method": "r²SCAN", "program": "dft", "energy_above_hull_meV_per_atom": 15}, "notes_on_the_results": {"notes": ["By their coarse meshes of k-points, the list's energies can be several meV off.", "The magnetic order is undecided, since the lowest states are too close to rank with confidence. The values are for one of them. The pairs that N bridges at over 140° are La–N–La at 5.25 Å (180°). The moment lies between the atoms. DFT often gives a metal weak moments that the real one lacks, so this one's may not be real.", "This is the lowest state found from nine collinear starts. The list's distances and energies, per magnetic atom, are from rougher runs with fewer k-points, on the structure relaxed from parallel spins. With the full k-points, and relaxed only where that promised a gain, the best other state lies 3.5 meV per magnetic atom higher. Most of the moment lies outside the spheres of the atoms that count as magnetic, so these energies aren't couplings between those atoms' spins. The atoms that count as magnetic here are 1/3 of the La."]}}